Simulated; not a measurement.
{"material": "amorphous SiO₂/largely crystalline HfO₂ with an oxide layer of Pa", "family": "dipole layers between amorphous silica and largely crystalline hafnia", "design": {"dopant": "Pa", "codopant": null, "share": 50}, "added_cations_1e14_per_cm2": {"Pa": 7.26}, "method": "Learned potentials made this structure. NEP89 quenched the two films, and PET-MAD relaxed them, and then, with every mass set to 25 u, melted the middle of the stack at 5000 K, held it at 3200 K for 4.5 ps, cooled it to 1400 K in 9 ps and then to 100 K, and relaxed it. r²SCAN at 500 eV (PAW, Γ point, dipole correction) then relaxed it for up to 12 steps, towards 0.12 eV/Å. Atoms tagged 0 stayed where the potentials put them, and those tagged 2 moved as one body. The undoped stacks' and crystalline oxides' values were calculated beforehand in the DFT code, with the same PAW files. A threshold shift is the vacuum step of a blank, which is the same stack with a layer of HfO₂, less this stack's.", "check_against_measurements": "This method missed its check: for six elements, differences between mean shifts were 0.32 V off, where 0.25 was allowed and predicting no change gives 0.44. That supports a large change's direction, and not its size. The other quantities are unchecked. No measured shift was compared for Pa.", "limits": "There is no silicon channel, gate metal or fixed charge, and the layer was put at the interface by hand. The potentials have no explicit long-range electrostatics. PET-MAD's energies favour large dipoles more than r²SCAN's do, so it probably exaggerates differences between layers. The slab's free faces can set its gap. The melt's height is fixed by an assumed volume for each oxide, which the added thickness mostly repeats.", "note": "This is one small glass. Its step scatters from glass to glass by 0.6 to 1.2 V, depending on the layer, so only the mean of many is a prediction. A state's shares are as the DFT code divides it among the atoms, and another division would give other shares.", "zero_of_the_shifts": "The blank only adds HfO₂ to HfO₂, which should shift nothing, yet its vacuum step lies 0.26 ± 0.05 V from that of the stack with no layer, for an unknown cause. So the zero of these shifts is unsure by about that much, and those from the blank were mostly more negative than the measured ones.", "threshold_shift_of_all_cells_V": {"mean": -0.263, "standard_error": 0.056, "cells": 127, "mean_from_the_stack_with_no_layer": 0.001}, "r2SCAN": {"vacuum_step_hafnia_less_silica_eV": -1.295, "slab_gap_eV": 2.723, "highest_filled_state_shares": {"O": 0.94, "Si": 0.0, "Hf": 0.05, "Pa": 0.01}, "lowest_empty_state_shares": {"O": 0.13, "Si": 0.0, "Hf": 0.02, "Pa": 0.85}, "threshold_shift_V": -0.12, "largest_force_left_eV_per_angstrom": 0.058, "dopants": {"Pa": {"effective_coordination_number": 5.48, "oxygen_bond_angstrom": 2.187, "share_of_its_oxygens_on_Si": 0.28, "share_of_its_oxygens_on_Hf": 0.53}}, "Si_O_Si_bridges": 43, "oxygens_on_one_Si": 10, "O_O_bonds": 0}, "structure_from_the_learned_potentials": {"cell_angstrom": [10.5, 10.5, 30.0], "elements": "O O O O O Si Si O Si Si Si O Si Si O O O Si O Si Si O O Si Si Si O O O O O Si O O O O O O O O Si O O O Si O O O O O O O O Si O O O Si Si O Si Si Si O Si O Si O O O O O Hf O O O Hf O Hf O O O O O O O Hf O O O Hf Hf O O O O Hf O O O O O O Hf Hf O Hf O Hf O O Hf O O Hf Hf O O Hf O Hf O Hf O Hf O Hf O O Hf O Hf O O Hf O O O O O O O Hf Hf O O Pa O O O O Pa O Pa O O O O O O Pa O Pa Pa O O Pa O O O O Pa", "tags": "1010110000001111001011010011000100110011101000010101110010110100101101102112222212121122122122212121111111122221112221122112111222121212212112111111111111111111111111111111", "positions_angstrom": [[9.789, 7.321, 10.532], [6.463, 9.793, 5.342], [8.301, 6.175, 12.31], [7.145, 3.904, 5.723], [6.039, 5.165, 12.661], [9.458, 0.695, 9.192], [5.062, 9.721, 6.18], [4.737, 3.018, 6.266], [2.286, 0.317, 6.26], [1.471, 7.931, 7.529], [6.609, 5.971, 8.615], [3.157, 4.156, 7.996], [2.331, 7.466, 10.221], [9.622, 5.94, 11.403], [1.451, 8.187, 9.093], [4.943, 3.578, 10.959], [5.326, 6.929, 8.241], [5.747, 4.28, 6.458], [1.516, 8.135, 11.504], [3.699, 2.698, 7.456], [10.359, 8.71, 11.202], [4.505, 3.352, 13.646], [3.79, 0.089, 5.624], [4.696, 4.321, 12.413], [8.681, 3.822, 6.291], [6.807, 9.943, 8.61], [10.087, 9.978, 10.133], [3.87, 7.908, 10.305], [4.597, 8.189, 6.071], [6.177, 4.528, 8.009], [0.676, 4.201, 8.635], [4.032, 2.472, 10.211], [8.748, 3.639, 7.911], [8.982, 10.395, 5.403], [2.25, 5.861, 9.952], [6.78, 5.924, 10.188], [1.889, 9.407, 6.972], [8.011, 6.479, 7.895], [9.821, 2.154, 9.819], [7.813, 0.589, 9.19], [2.145, 4.402, 9.244], [4.516, 2.015, 8.675], [6.95, 0.677, 18.457], [9.978, 0.842, 7.619], [9.97, 1.032, 6.004], [5.452, 10.163, 7.72], [8.366, 7.775, 5.58], [2.531, 3.15, 10.205], [2.732, 6.909, 7.277], [2.414, 0.717, 13.329], [0.962, 0.732, 5.396], [4.987, 0.798, 13.776], [3.978, 1.179, 11.154], [7.716, 0.644, 16.937], [9.45, 2.54, 5.644], [2.49, 1.681, 7.134], [6.012, 7.645, 11.948], [7.912, 9.303, 5.921], [5.115, 8.639, 11.051], [6.145, 9.294, 9.973], [9.066, 6.73, 6.635], [6.793, 6.242, 11.776], [4.341, 6.862, 6.931], [4.889, 5.607, 6.026], [3.839, 0.54, 12.632], [9.337, 5.275, 5.953], [9.749, 3.661, 9.201], [4.375, 9.498, 12.247], [0.046, 7.358, 6.965], [3.324, 9.861, 15.828], [9.36, 4.683, 10.393], [7.828, 9.237, 7.555], [9.618, 9.374, 23.118], [3.23, 2.485, 15.78], [10.256, 4.738, 16.977], [0.231, 0.624, 22.838], [6.95, 7.623, 24.209], [5.798, 2.374, 24.648], [4.359, 2.372, 23.128], [2.99, 9.365, 24.59], [9.336, 9.309, 20.975], [0.546, 5.874, 24.654], [0.345, 5.699, 12.432], [5.799, 5.877, 24.648], [0.219, 2.816, 14.887], [9.354, 2.354, 21.008], [6.95, 4.124, 24.214], [2.989, 5.868, 24.602], [4.121, 9.327, 20.985], [0.232, 4.122, 22.841], [9.615, 2.374, 23.121], [2.737, 7.728, 20.531], [2.953, 0.622, 22.643], [5.478, 4.122, 22.832], [2.99, 2.364, 24.607], [3.75, 7.493, 14.535], [9.617, 5.874, 23.117], [0.968, 9.141, 17.406], [0.546, 2.371, 24.658], [1.647, 9.686, 20.227], [6.853, 2.27, 20.458], [1.142, 4.41, 19.46], [9.064, 4.069, 19.046], [5.424, 2.441, 18.926], [5.892, 5.659, 17.732], [6.848, 5.906, 21.104], [10.482, 9.131, 19.178], [5.48, 7.62, 22.823], [4.361, 5.87, 23.128], [2.956, 7.61, 22.642], [8.237, 2.378, 24.586], [7.896, 7.462, 20.545], [1.606, 2.119, 20.389], [3.577, 8.069, 18.715], [1.698, 7.619, 24.227], [1.697, 4.119, 24.234], [8.206, 4.124, 22.629], [3.53, 5.861, 20.836], [2.802, 3.964, 20.515], [8.206, 0.628, 22.629], [6.947, 0.624, 24.211], [7.265, 3.15, 14.636], [2.976, 0.629, 20.543], [8.237, 9.374, 24.579], [0.001, 2.538, 19.163], [9.7, 0.605, 19.115], [8.142, 0.649, 20.469], [2.954, 4.112, 22.65], [0.547, 9.372, 24.655], [4.363, 9.37, 23.12], [7.1, 8.766, 14.331], [1.699, 0.62, 24.229], [4.155, 2.407, 20.978], [0.234, 7.624, 22.833], [7.757, 4.198, 20.594], [5.798, 9.374, 24.641], [8.238, 5.878, 24.581], [1.138, 2.325, 17.479], [8.208, 7.622, 22.626], [6.865, 9.405, 20.432], [8.586, 2.013, 16.833], [5.476, 0.624, 22.826], [5.455, 2.387, 15.126], [10.292, 5.832, 18.844], [9.128, 7.565, 18.824], [6.401, 0.597, 15.909], [8.847, 3.945, 15.683], [4.273, 0.617, 18.944], [9.365, 5.863, 20.875], [1.544, 6.328, 17.551], [6.406, 7.264, 18.94], [5.276, 9.22, 14.842], [2.012, 5.098, 15.02], [2.384, 4.231, 16.914], [9.808, 8.931, 12.673], [4.077, 5.643, 16.902], [10.368, 0.036, 14.901], [5.617, 2.963, 17.034], [1.16, 7.866, 14.883], [8.468, 9.722, 16.799], [5.473, 9.203, 18.792], [3.596, 3.552, 18.719], [2.076, 6.496, 13.465], [2.549, 7.954, 16.625], [0.94, 7.304, 19.865], [6.158, 4.362, 19.206], [1.471, 1.242, 15.308], [3.446, 5.365, 12.344], [5.393, 8.33, 16.806], [9.123, 6.771, 15.115], [7.389, 5.222, 16.628], [9.396, 8.627, 14.922]]}, "structure_after_r2SCAN": {"cell_angstrom": [10.5, 10.5, 30.0], "elements": "O O O O O Si Si O Si Si Si O Si Si O O O Si O Si Si O O Si Si Si O O O O O Si O O O O O O O O Si O O O Si O O O O O O O O Si O O O Si Si O Si Si Si O Si O Si O O O O O Hf O O O Hf O Hf O O O O O O O Hf O O O Hf Hf O O O O Hf O O O O O O Hf Hf O Hf O Hf O O Hf O O Hf Hf O O Hf O Hf O Hf O Hf O Hf O O Hf O Hf O O Hf O O O O O O O Hf Hf O O Pa O O O O Pa O Pa O O O O O O Pa O Pa Pa O O Pa O O O O Pa", "tags": "1010110000001111001011010011000100110011101000010101110010110100101101102112222212121122122122212121111111122221112221122112111222121212212112111111111111111111111111111111", "positions_angstrom": [[9.846, 7.292, 10.417], [6.463, 9.793, 5.342], [8.352, 6.283, 12.235], [7.145, 3.904, 5.723], [6.169, 5.093, 12.651], [9.459, 0.692, 9.187], [5.062, 9.721, 6.18], [4.737, 3.018, 6.266], [2.286, 0.317, 6.26], [1.471, 7.931, 7.529], [6.609, 5.971, 8.615], [3.157, 4.156, 7.996], [2.335, 7.45, 10.192], [9.638, 5.934, 11.31], [1.464, 8.204, 9.088], [5.045, 3.49, 10.953], [5.326, 6.929, 8.241], [5.747, 4.28, 6.458], [1.534, 8.097, 11.486], [3.699, 2.698, 7.456], [10.39, 8.673, 11.13], [4.654, 3.278, 13.636], [3.79, 0.089, 5.624], [4.826, 4.242, 12.4], [8.681, 3.822, 6.291], [6.807, 9.943, 8.61], [10.108, 9.966, 10.101], [3.879, 7.87, 10.228], [4.597, 8.189, 6.071], [6.177, 4.528, 8.009], [0.676, 4.201, 8.635], [4.059, 2.454, 10.208], [8.748, 3.639, 7.911], [8.982, 10.395, 5.403], [2.248, 5.851, 9.945], [6.779, 5.911, 10.181], [1.889, 9.407, 6.972], [8.011, 6.479, 7.895], [9.832, 2.147, 9.815], [7.811, 0.587, 9.194], [2.15, 4.389, 9.244], [4.516, 2.015, 8.675], [7.002, 0.244, 18.302], [9.978, 0.842, 7.619], [9.97, 1.032, 6.004], [5.452, 10.163, 7.72], [8.366, 7.775, 5.58], [2.574, 3.164, 10.225], [2.732, 6.909, 7.277], [2.384, 0.553, 13.207], [0.962, 0.732, 5.396], [4.968, 0.678, 13.701], [3.983, 1.128, 11.103], [7.753, 0.287, 16.785], [9.45, 2.54, 5.644], [2.49, 1.681, 7.134], [5.967, 7.583, 11.936], [7.912, 9.303, 5.921], [5.118, 8.573, 10.989], [6.175, 9.241, 9.957], [9.066, 6.73, 6.635], [6.827, 6.227, 11.761], [4.341, 6.862, 6.931], [4.889, 5.607, 6.026], [3.825, 0.449, 12.549], [9.337, 5.275, 5.953], [9.747, 3.646, 9.189], [4.366, 9.415, 12.177], [0.046, 7.358, 6.965], [3.302, 9.618, 15.607], [9.295, 4.67, 10.352], [7.828, 9.237, 7.555], [9.761, 8.865, 22.991], [3.253, 2.243, 15.671], [10.521, 4.296, 16.911], [0.374, 0.115, 22.712], [7.093, 7.115, 24.082], [5.941, 1.865, 24.522], [4.502, 1.863, 23.002], [3.133, 8.856, 24.464], [9.482, 8.821, 20.873], [0.689, 5.365, 24.527], [0.378, 5.617, 12.286], [5.942, 5.368, 24.522], [0.318, 2.508, 14.882], [9.49, 1.859, 20.878], [7.093, 3.616, 24.087], [3.132, 5.36, 24.475], [4.296, 8.83, 20.845], [0.375, 3.613, 22.715], [9.758, 1.865, 22.994], [2.882, 7.222, 20.416], [3.096, 0.113, 22.516], [5.622, 3.613, 22.706], [3.133, 1.856, 24.48], [3.805, 7.29, 14.477], [9.76, 5.365, 22.99], [1.197, 8.778, 17.395], [0.69, 1.862, 24.531], [1.778, 9.17, 20.221], [6.978, 1.73, 20.364], [1.294, 3.926, 19.305], [9.21, 3.579, 18.922], [5.526, 1.939, 18.857], [5.967, 4.981, 17.659], [7.009, 5.401, 20.977], [10.647, 8.647, 19.132], [5.623, 7.111, 22.696], [4.504, 5.361, 23.001], [3.099, 7.101, 22.516], [8.38, 1.869, 24.459], [8.016, 6.948, 20.412], [1.746, 1.616, 20.237], [3.679, 7.634, 18.607], [1.841, 7.11, 24.101], [1.84, 3.61, 24.107], [8.349, 3.615, 22.502], [3.675, 5.363, 20.707], [2.936, 3.473, 20.368], [8.349, 0.119, 22.502], [7.09, 0.116, 24.085], [7.38, 2.875, 14.566], [3.1, 0.132, 20.429], [8.38, 8.866, 24.452], [0.138, 2.044, 19.019], [9.822, 0.102, 18.993], [8.286, 0.149, 20.356], [3.097, 3.603, 22.523], [0.69, 8.863, 24.529], [4.506, 8.861, 22.993], [7.116, 8.511, 14.266], [1.842, 0.111, 24.103], [4.299, 1.908, 20.832], [0.377, 7.116, 22.707], [7.919, 3.669, 20.482], [5.942, 8.865, 24.515], [8.381, 5.369, 24.454], [1.255, 1.817, 17.357], [8.351, 7.113, 22.5], [7.04, 8.89, 20.276], [8.659, 1.631, 16.726], [5.62, 0.115, 22.7], [5.567, 2.194, 15.043], [10.434, 5.372, 18.761], [9.278, 7.105, 18.713], [6.428, 0.358, 15.764], [9.021, 3.58, 15.63], [4.364, 0.139, 18.821], [9.508, 5.359, 20.752], [1.678, 5.967, 17.47], [6.461, 6.754, 18.749], [5.274, 9.041, 14.664], [2.169, 4.934, 14.92], [2.427, 3.917, 16.786], [9.787, 8.827, 12.59], [4.163, 5.286, 16.81], [10.514, -0.391, 14.942], [5.714, 2.767, 16.977], [1.2, 7.536, 14.818], [8.459, 9.354, 16.573], [5.599, 8.724, 18.709], [3.746, 3.147, 18.591], [2.12, 6.309, 13.378], [2.698, 7.601, 16.539], [1.073, 6.804, 19.807], [6.277, 3.819, 19.221], [1.583, 0.835, 15.284], [3.572, 5.273, 12.275], [5.281, 8.256, 16.67], [9.225, 6.384, 15.034], [7.596, 4.808, 16.66], [9.377, 8.269, 14.769]]}, "run_times": ["melt and quench of 2 cells with the learned potential PET-MAD, 64 runs (172 atoms): 2,159 to 5,336 s each on 4 vCPUs (AMD EPYC, Intel Xeon).", "r²SCAN relaxation, 128 runs (172 atoms): 265 to 5,356 s each on 16 vCPUs (AMD EPYC, Intel Xeon).", "HSE06 single point, 4 runs (172 atoms): 489 to 1,378 s each on 16 vCPUs (AMD EPYC, Intel Xeon)."]}